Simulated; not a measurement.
{"material": "amorphous Lu₀.₇Y₀.₃O₁.₅ on GaN", "family": "amorphous insulators on GaN and silicon carbide", "design": {"channel": "GaN", "host": "Lu", "guest": "Y", "share": 0.3, "nitrogen": 0}, "what": "one cell of amorphous Lu₀.₇Y₀.₃O₁.₅", "formula": "Lu28Y12O60", "method": "Quenched from the melt with the learned potential PET-MAD, which also gave the vibrations, and relaxed with its cell in r²SCAN (our DFT code). The gap with vibrations is from one snapshot, so its difference from the gap at rest is noisy. A gap is at Γ. It passes over one filled level for every 20 anions, and up to as many empty ones that are spread over fewer than ten atoms. The optical permittivity is from r²SCAN in VASP.", "check_against_measurements": {"summary": "Barriers for holes were compared with 18 photoemission values from three groups, mostly of simple oxides on GaN. A change of insulator within one group's values was 0.63 eV off, against 1.03 eV for predicting no change, but among the metal oxides alone it was hardly better than predicting no change. Barriers for electrons failed the same check (1.6 eV off, no better than no change), and oxynitrides, the interface's own dipole and the other properties are unchecked.", "properties": {"barrier for holes": {"bar": "missed, with an error in a change of 0.63 eV, where 0.5 was allowed and predicting no change gives 1.03", "least_change_taken_as_resolved": "0.65 eV"}}, "failed": {"barrier for electrons": "an error in a change of 1.63 eV, against a bar of 0.50 and 1.60 for predicting no change"}}, "known_limit": "Against 12 measured cases on GaN and SiC, ten of this method's conduction edges were within about 0.8 eV, as often high as low. MgO's was about 3 eV too low, and that of an oxide of Al and Ti 1.5 eV too high. So a change in the barrier for electrons between insulators was no better than predicting none.", "caveats": ["By our own rule, a cell is partly crystallised if its cations' strongest Bragg peak is over half a perfect crystal's. Glassy ones have 0.15 to 0.4 of it, and some lie between.", "The hybrid's gaps of these glasses can miss those of real films by about 2 eV either way. Silica's is 9.9 eV against a measured 8.9 (Afanas'ev and Stesmans, 2000), and MgO's barriers on GaN are 2.3 eV for holes and 0.1 for electrons, against a measured 1.2 and 2.8 (Supardan and colleagues, 2019)."], "quench_ps": 14.1, "partly_crystallised": true, "density_g_cm3": 8.042, "optical_permittivity_zz": 3.766, "gap_ev": {"r2scan": 3.858, "hse06": 4.928, "dielectric_dependent_pbe0": 5.803, "dielectric_dependent_pbe0_with_vibrations": 5.5}, "cations": {"Lu": {"anions_around": 6.0, "median_bond_angstrom": 2.229}, "Y": {"anions_around": 6.417, "median_bond_angstrom": 2.293}}, "largest_force_left_ev_angstrom": 0.031, "structure_from_learned_potential": {"lattice_angstrom": [[11.266, 0.0, 0.0], [0.0, 11.266, 0.0], [0.0, 0.0, 11.266]], "sites_fractional": [["Lu", 0.7129, 0.9761, 0.3987], ["O", 0.4068, 0.1136, 0.8794], ["O", 0.6087, 0.0148, 0.5484], ["Y", 0.7756, 0.7484, 0.8483], ["Lu", 0.9144, 0.0066, 0.1316], ["Lu", 0.4437, 0.2671, 0.9797], ["Y", 0.469, 0.6193, 0.0086], ["Lu", 0.0027, 0.7833, 0.6297], ["O", 0.5511, 0.4472, 0.9252], ["O", 0.8973, 0.8364, 0.9956], ["O", 0.7673, 0.297, 0.8535], ["Lu", 0.7284, 0.4214, 0.9903], ["O", 0.8348, 0.5732, 0.93], ["Y", 0.5039, 0.9455, 0.9086], ["O", 0.8989, 0.3943, 0.6728], ["Lu", 0.7299, 0.2757, 0.2489], ["Lu", 0.2617, 0.9237, 0.4524], ["O", 0.3745, 0.7608, 0.5254], ["Lu", 0.9198, 0.4418, 0.4918], ["Y", 0.9877, 0.5244, 0.7932], ["O", 0.6644, 0.0269, 0.8363], ["O", 0.0775, 0.2428, 0.5861], ["Y", 0.0059, 0.3569, 0.2212], ["O", 0.1246, 0.639, 0.6876], ["Y", 0.9599, 0.6594, 0.0739], ["Lu", 0.2285, 0.6336, 0.2086], ["O", 0.1346, 0.8851, 0.7136], ["O", 0.3407, 0.4817, 0.5921], ["Lu", 0.5242, 0.4553, 0.4919], ["Lu", 0.225, 0.1445, 0.247], ["Lu", 0.5096, 0.0603, 0.2118], ["O", 0.7123, 0.0066, 0.1063], ["Y", 0.9894, 0.1356, 0.4461], ["O", 0.0406, 0.354, 0.8888], ["Lu", 0.241, 0.8877, 0.1141], ["Lu", 0.2257, 0.6245, 0.521], ["O", 0.3239, 0.0655, 0.5858], ["Lu", 0.1877, 0.4443, 0.9958], ["O", 0.3156, 0.3631, 0.8804], ["O", 0.098, 0.6103, 0.9309], ["Lu", 0.4769, 0.1444, 0.5054], ["O", 0.6542, 0.7945, 0.6958], ["O", 0.1286, 0.2649, 0.3464], ["O", 0.3868, 0.8658, 0.7802], ["O", 0.8168, 0.7231, 0.2065], ["Y", 0.2278, 0.736, 0.8424], ["Lu", 0.4788, 0.7321, 0.6816], ["O", 0.6057, 0.7689, 0.9571], ["O", 0.8269, 0.8428, 0.5059], ["O", 0.8699, 0.6118, 0.4132], ["O", 0.0824, 0.5221, 0.1562], ["O", 0.3909, 0.625, 0.819], ["Lu", 0.6741, 0.8174, 0.1296], ["O", 0.5913, 0.8858, 0.2907], ["O", 0.1075, 0.7758, 0.4695], ["Lu", 0.2703, 0.0285, 0.7615], ["Lu", 0.7178, 0.5697, 0.2874], ["O", 0.1599, 0.2923, 0.1112], ["O", 0.538, 0.3081, 0.6301], ["O", 0.3025, 0.7149, 0.0494], ["O", 0.397, 0.2187, 0.1594], ["O", 0.108, 0.1142, 0.8188], ["O", 0.8873, 0.8781, 0.7522], ["O", 0.1125, 0.046, 0.1185], ["O", 0.294, 0.8059, 0.288], ["O", 0.8858, 0.2968, 0.3721], ["Lu", 0.7018, 0.3851, 0.689], ["O", 0.3492, 0.5592, 0.3449], ["Lu", 0.416, 0.392, 0.25], ["Lu", 0.0649, 0.1901, 0.9886], ["O", 0.8703, 0.1106, 0.6112], ["Lu", 0.4283, 0.4494, 0.757], ["O", 0.9144, 0.0815, 0.9397], ["Lu", 0.7398, 0.1383, 0.9619], ["O", 0.595, 0.4123, 0.3008], ["O", 0.8101, 0.446, 0.1682], ["O", 0.4259, 0.9479, 0.0869], ["Lu", 0.9674, 0.2245, 0.7322], ["O", 0.8997, 0.2064, 0.1331], ["O", 0.7258, 0.4488, 0.5135], ["Y", 0.7368, 0.6657, 0.5603], ["O", 0.187, 0.8982, 0.9361], ["O", 0.3442, 0.4893, 0.1041], ["O", 0.1307, 0.0262, 0.3753], ["O", 0.1057, 0.4883, 0.4619], ["Y", 0.2199, 0.3381, 0.5047], ["O", 0.5836, 0.5483, 0.6724], ["O", 0.5719, 0.6549, 0.1792], ["Lu", 0.7437, 0.9784, 0.6723], ["O", 0.634, 0.2587, 0.0723], ["O", 0.3964, 0.3058, 0.4191], ["Lu", 0.0181, 0.9421, 0.8665], ["O", 0.3778, 0.0489, 0.3458], ["O", 0.8875, 0.9871, 0.3165], ["O", 0.0764, 0.7705, 0.188], ["Y", 0.9539, 0.7896, 0.3474], ["O", 0.6312, 0.1414, 0.3399], ["O", 0.5966, 0.6334, 0.4326], ["Y", 0.4656, 0.7355, 0.3391], ["O", 0.873, 0.6483, 0.6962]]}, "structure_after_r2scan": {"lattice_angstrom": [[11.062, -0.321, 0.047], [-0.321, 11.12, 0.111], [0.047, 0.111, 11.637]], "sites_fractional": [["Lu", 0.7094, 0.9715, 0.3994], ["O", 0.3949, 0.1097, 0.8889], ["O", 0.6126, 0.0188, 0.5466], ["Y", 0.7695, 0.7528, 0.8499], ["Lu", 0.9495, 0.0204, 0.1305], ["Lu", 0.4516, 0.2747, 0.9797], ["Y", 0.4596, 0.6487, 0.0198], ["Lu", 0.9929, 0.7849, 0.6422], ["O", 0.5634, 0.4061, 0.8654], ["O", 0.8729, 0.8628, 0.0133], ["O", 0.7974, 0.341, 0.8818], ["Lu", 0.711, 0.4427, 0.9986], ["O", 0.8306, 0.5963, 0.9465], ["Y", 0.523, 0.9639, 0.9201], ["O", 0.8875, 0.3811, 0.6709], ["Lu", 0.7261, 0.2756, 0.248], ["Lu", 0.262, 0.9173, 0.4482], ["O", 0.3682, 0.7583, 0.5413], ["Lu", 0.9122, 0.4404, 0.4952], ["Y", 0.9579, 0.501, 0.8143], ["O", 0.6834, 0.0658, 0.8286], ["O", 0.0753, 0.2765, 0.5552], ["Y", 0.9971, 0.3513, 0.2002], ["O", 0.1056, 0.6315, 0.6986], ["Y", 0.9767, 0.6845, 0.0694], ["Lu", 0.1854, 0.6236, 0.2743], ["O", 0.1392, 0.8737, 0.7388], ["O", 0.3277, 0.4782, 0.5864], ["Lu", 0.5236, 0.4518, 0.4931], ["Lu", 0.2336, 0.1414, 0.2492], ["Lu", 0.5095, 0.0456, 0.1999], ["O", 0.6596, 0.0165, 0.0703], ["Y", 0.9868, 0.1418, 0.4329], ["O", 0.0567, 0.34, 0.8509], ["Lu", 0.2355, 0.8625, 0.1253], ["Lu", 0.2137, 0.6316, 0.5523], ["O", 0.3337, 0.0474, 0.5763], ["Lu", 0.2144, 0.4763, 0.0171], ["O", 0.2993, 0.3465, 0.8892], ["O", 0.089, 0.5876, 0.9317], ["Lu", 0.4815, 0.1427, 0.49], ["O", 0.6504, 0.8016, 0.7012], ["O", 0.1213, 0.2654, 0.3241], ["O", 0.3873, 0.8613, 0.8064], ["O", 0.8275, 0.7309, 0.2115], ["Y", 0.209, 0.7256, 0.8459], ["Lu", 0.4711, 0.7334, 0.6952], ["O", 0.6077, 0.7781, 0.9561], ["O", 0.8269, 0.8471, 0.5144], ["O", 0.8658, 0.6161, 0.4216], ["O", 0.0784, 0.5273, 0.156], ["O", 0.3742, 0.6127, 0.8339], ["Lu", 0.6939, 0.8276, 0.1211], ["O", 0.5977, 0.8808, 0.2819], ["O", 0.1023, 0.7797, 0.4873], ["Lu", 0.2898, 0.0178, 0.7472], ["Lu", 0.7294, 0.5757, 0.2859], ["O", 0.1583, 0.3068, 0.098], ["O", 0.5282, 0.2989, 0.6195], ["O", 0.2809, 0.6692, 0.0825], ["O", 0.4015, 0.2078, 0.1556], ["O", 0.1274, 0.1044, 0.7888], ["O", 0.8877, 0.8888, 0.761], ["O", 0.1435, 0.0395, 0.118], ["O", 0.293, 0.7943, 0.3019], ["O", 0.8805, 0.3066, 0.3678], ["Lu", 0.6847, 0.378, 0.7076], ["O", 0.3517, 0.535, 0.3228], ["Lu", 0.437, 0.3875, 0.2378], ["Lu", 0.148, 0.2118, 0.9406], ["O", 0.8858, 0.1049, 0.5986], ["Lu", 0.4069, 0.4426, 0.7551], ["O", 0.9553, 0.1065, 0.9543], ["Lu", 0.7694, 0.1623, 0.971], ["O", 0.6058, 0.411, 0.3129], ["O", 0.8097, 0.45, 0.1659], ["O", 0.422, 0.9112, 0.0849], ["Lu", 0.9917, 0.2262, 0.7089], ["O", 0.8727, 0.1944, 0.146], ["O", 0.7192, 0.4547, 0.5362], ["Y", 0.7264, 0.6628, 0.566], ["O", 0.1189, 0.8298, 0.9771], ["O", 0.4157, 0.4575, 0.0658], ["O", 0.125, 0.0225, 0.3782], ["O", 0.1109, 0.5216, 0.4304], ["Y", 0.2224, 0.3637, 0.4608], ["O", 0.5602, 0.5569, 0.6663], ["O", 0.5804, 0.6553, 0.1727], ["Lu", 0.7439, 0.9876, 0.6724], ["O", 0.6351, 0.2725, 0.0728], ["O", 0.3945, 0.2976, 0.4047], ["Lu", 0.0188, 0.9506, 0.8744], ["O", 0.3765, 0.0394, 0.3385], ["O", 0.8801, 0.99, 0.3065], ["O", 0.0736, 0.7726, 0.2145], ["Y", 0.9483, 0.8019, 0.3589], ["O", 0.6249, 0.1316, 0.3334], ["O", 0.598, 0.634, 0.4251], ["Y", 0.4694, 0.7214, 0.3236], ["O", 0.8574, 0.6454, 0.7077]]}, "run_times": ["r²SCAN and HSE06 on the channel's crystal in our DFT code (4 atoms): 11 s on 16 vCPUs (Intel Xeon).", "melt, quench and vibrations of the glass with PET-MAD, 6 runs (100 atoms): 1,653 to 2,223 s each on 4 vCPUs (AMD EPYC).", "r²SCAN relaxation of the glass in our DFT code, 6 runs (100 atoms): 306 to 898 s each on 16 vCPUs (AMD EPYC, Intel Xeon).", "levels of the glass in our DFT code, once with HSE06 and twice with dielectric-dependent PBE0, 6 runs (100 atoms): 467 to 978 s each on 16 vCPUs (AMD EPYC, Intel Xeon).", "melt and quench of the insulator on the channel with PET-MAD, 10 runs (277 atoms): 701 to 1,663 s each on 16 vCPUs (AMD EPYC, Intel Xeon).", "r²SCAN relaxation of the stack in our DFT code, 10 runs (367 atoms): 334 to 920 s each on 16 vCPUs (AMD EPYC, Intel Xeon)."]}